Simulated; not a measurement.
{"formula": "Ti2IrZn2", "space_group": "Cmmm", "property": "plasma frequency and Fermi velocity", "method": {"name": "r²SCAN", "program": "The DFT code and BoltzTraP2 26.3.1", "known_error": "In our tests on 28 metals, its plasma frequencies missed the measured ones by 13% in the median and were mostly too high, most of all in the magnets Fe and FeSn, at 1.7 and 2.6 times the measured."}, "notes": ["BoltzTraP2 interpolated the bands from 4288 irreducible k-points. The sums over the Fermi surface are at 300 K, without spin–orbit coupling. The plasma frequency is Drude's, unscreened. All electrons are taken to have one mean free path λ, which isn't calculated. Correlations that make electrons heavier are left out.", "These are the figures of the magnetic order that is given, and can change much with that order.", "The remaining notes are on the crystal's structure and ground state.", "r²SCAN can give a metal moments that are too large, or that the real one lacks, and can choose the wrong order."], "structure": {"cell": {"a": 4.026, "b": 12.959, "c": 2.853}, "sites": [["Ti", "4i", 0, 0.1003, 0], ["Ir", "2c", 0.5, 0, 0.5], ["Zn", "4j", 0, 0.3, 0.5]], "relaxed_in": "r²SCAN", "starting_structure": "a calculated one from the Alexandria database"}, "values": {"plasma_frequency_eV": 3.94, "rms_fermi_velocity_1e5_m_per_s": 3.98, "resistivity_times_mean_free_path_1e-16_ohm_m2": 13.6, "lowest_plasma_frequency_eV": 2.9, "highest_plasma_frequency_eV": 4.43, "resistivity_times_mean_free_path_along_best_axis_1e-16_ohm_m2": 10.5, "resistivity_times_mean_free_path_along_worst_axis_1e-16_ohm_m2": 32.4}, "ground_state": {"method": "r²SCAN", "program": "dft", "energy_above_hull_meV_per_atom": 80, "magnetic_order": "antiferromagnetic"}, "notes_on_the_results": {"notes": ["The plasma frequency is 4.43 eV along a, 4.31 along c and 2.90 along b, with a root mean square of 3.94. On their own k-mesh, these sums have 0.56 states per eV and atom at the Fermi level.", "The resistivity times λ is 10.5 × 10⁻¹⁶ Ω m² along a, 10.6 along c and 32.4 along b, with a harmonic mean of 13.6."]}, "run_times": {"this_property": ["r²SCAN single point with band energies, 15 runs (10 atoms, 576 k-points, spin-polarised): from 10 s (bands at 100 k-points) to 96 s (bands at 320 k-points) on 16 vCPUs, summing to 10 min.", "BoltzTraP2, band interpolation and Boltzmann transport, 4 runs (10 atoms): from 6 s (18 bands, 100 irreducible k-points) to 22 s (20 bands, 1,584 irreducible k-points) on 4 vCPUs (AMD EPYC), summing to 55 s.", "BoltzTraP2, band interpolation and Boltzmann transport (10 atoms, 20 bands, 4,288 irreducible k-points): 66 s on 32 vCPUs (Intel Xeon).", "Together these used 3.4 vCPU-hours."]}}